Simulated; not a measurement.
{"formula": "SrCaTeSe", "space_group": "R3m", "property": "Pockels effect", "method": {"name": "r²SCAN perturbation theory for χ⁽²⁾, the Raman tensors and the Born charges, and r²SCAN+rVV10 finite displacements for the vibrations at Γ, in a clamped cell at 0 K and at low optical frequency", "program": "The DFT code, with our own scripts for combining those by Veithen, Gonze and Ghosez's formula", "known_error": "In our tests on ten bulk crystals with gaps over 1.5 eV in r²SCAN, a main entry was typically 16% from the measured one and 0.6 to 1.3 times it, but three or four times off against films of AlN and GaN, and other entries were rougher."}, "notes": ["r is in Voigt's notation, with x along a and z along c. Symmetry gives the entries that aren't listed, and all change sign in the inverted crystal.", "Each largest value is over all polarisations of the light and directions of the field. The field's sense, which isn't given, is the one that makes r positive, and its parts' signs follow that.", "A field E changes the refractive index n by −n³rE/2.", "The values leave out spin–orbit coupling.", "The remaining notes are on the crystal's structure and ground state.", "The gap in r²SCAN+rVV10 is typically 20 to 30% too narrow, by our tests.", "With spin–orbit coupling a gap in r²SCAN+rVV10 is usually too narrow, so it needn't be nearer the real one than the gap without."], "structure": {"cell": {"a": 4.442, "c": 21.86}, "sites": [["Sr", "3a", 0, 0, 0], ["Ca", "3a", 0, 0, 0.4895], ["Te", "3a", 0, 0, 0.2401], ["Se", "3a", 0, 0, 0.7486]], "relaxed_in": "r²SCAN+rVV10", "starting_structure": "a calculated one from the Alexandria database"}, "values": {"largest_r_pm_per_V": 0.41, "largest_n3r_pm_per_V": 4.98, "largest_n3r_over_the_permittivity_along_the_field_pm_per_V": 0.46, "of_the_largest_r": {"light_polarised": "along c", "field": "along c", "electrons_part_pm_per_V": 0.03, "ions_part_pm_per_V": 0.38, "clamped_permittivity_along_the_field": 10.7, "vibrations_that_give_most": [{"frequency_cm-1": 211, "part_pm_per_V": 0.42, "kinetic_energy": "83% on Ca and 15% on Sr"}, {"frequency_cm-1": 132, "part_pm_per_V": -0.25, "kinetic_energy": "59% on Te, 29% on Se and 11% on Sr"}, {"frequency_cm-1": 142, "part_pm_per_V": 0.2, "kinetic_energy": "47% on Sr and 47% on Se"}]}, "r_pm_per_V": {"r33": 0.41, "r13": 0.11, "r22": 0.07, "r51": 0.06}, "electrons_parts_pm_per_V": {"r33": 0.03, "r13": -0.02, "r22": 0.01, "r51": -0.02}, "ions_parts_pm_per_V": {"r33": 0.38, "r13": 0.13, "r22": 0.06, "r51": 0.08}, "refractive_indices_for_light_polarised": {"across c": 2.317, "along c": 2.306}}, "ground_state": {"method": "r²SCAN+rVV10", "program": "dft", "energy_above_hull_meV_per_atom": 42, "magnetic_order": "none"}, "notes_on_the_results": {"notes": ["The electrons' response keeps r²SCAN's own gap, which is about 2.2 eV on its k-mesh, though a mesh can miss the band edges. The cell is clamped, as above its acoustic resonances, so the part that a piezoelectric strain adds is left out.", "The product n³r is largest for about the same light and field as r.", "The ratio of n³r to the clamped permittivity along the field is largest for about the same light and field as r."]}, "run_times": {"this_property": ["r²SCAN DFPT Raman tensors and χ⁽²⁾ with their ground state (4 atoms, 5×5×5 k-mesh, 8×8×8 k-mesh for the density and further k-points of its own for the field's response): 90 s on 16 vCPUs (Intel Xeon).", "r²SCAN+rVV10 finite-difference Γ-point phonons with their ground state (4 atoms, 108 k-points): 28 s on 16 vCPUs (Intel Xeon).", "r²SCAN DFPT permittivity and Born charges with their ground state (4 atoms, 108 k-points, further k-points of its own for the field's response): 37 s on 4 vCPUs (AMD EPYC).", "Together these used 34 vCPU-minutes."]}}